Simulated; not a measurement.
{"formula": "In7Ga5", "space_group": "Pmm2", "property": "plasma frequency and Fermi velocity", "method": {"name": "r²SCAN", "program": "The DFT code and BoltzTraP2 26.3.1", "known_error": "In our tests on 28 metals, its plasma frequencies missed the measured ones by 13% in the median and were mostly too high, most of all in the magnets Fe and FeSn, at 1.7 and 2.6 times the measured."}, "notes": ["BoltzTraP2 interpolated the bands from 17010 irreducible k-points. The sums over the Fermi surface are at 300 K, without spin–orbit coupling. The plasma frequency is Drude's, unscreened. All electrons are taken to have one mean free path λ, which isn't calculated. Correlations that make electrons heavier are left out."], "values": {"plasma_frequency_eV": 8.74, "rms_fermi_velocity_1e5_m_per_s": 12.7, "resistivity_times_mean_free_path_1e-16_ohm_m2": 8.63, "lowest_plasma_frequency_eV": 7.93, "highest_plasma_frequency_eV": 9.19, "resistivity_times_mean_free_path_along_best_axis_1e-16_ohm_m2": 7.89, "resistivity_times_mean_free_path_along_worst_axis_1e-16_ohm_m2": 10.4}, "structure": {"cell": {"a": 3.284, "b": 9.692, "c": 8.629}, "sites": [["In", "1a", 0, 0, 0], ["In", "1a", 0, 0, 0.4147], ["In", "1d", 0.5, 0.5, 0.1839], ["In", "2g", 0, 0.3391, 0.4689], ["In", "2h", 0.5, 0.1637, 0.7174], ["Ga", "1d", 0.5, 0.5, 0.7472], ["Ga", "2g", 0, 0.3317, 0.9507], ["Ga", "2h", 0.5, 0.1966, 0.198]], "relaxed_in": "r²SCAN", "starting_structure": "a calculated one from the Alexandria database"}, "ground_state": {"method": "r²SCAN", "program": "dft", "energy_above_hull_meV_per_atom": 96, "magnetic_order": "none"}, "notes_on_the_results": {"notes": ["The plasma frequency is 9.19 eV along a, 9.03 along b and 7.93 along c, with a root mean square of 8.74. On their own k-mesh, these sums have 0.42 states per eV and atom at the Fermi level.", "The resistivity times λ is 7.89 × 10⁻¹⁶ Ω m² along a, 8.04 along b and 10.4 along c, with a harmonic mean of 8.63."]}, "run_times": {"this_property": ["r²SCAN single point with band energies, 25 runs (12 atoms, 162 k-points): from 13 s (bands at 60 k-points) to 2.4 min (bands at 1,890 k-points) on 16 vCPUs (AMD EPYC), summing to 34 min.", "BoltzTraP2, band interpolation and Boltzmann transport, 5 runs (12 atoms, 10 bands): from 15 s (60 irreducible k-points) to 41 s (2,296 irreducible k-points) on 4 vCPUs (AMD EPYC), summing to 1.9 min.", "BoltzTraP2, band interpolation and Boltzmann transport, 2 runs (12 atoms, 10 bands): 2.7 min (6,160 irreducible k-points) and 25 min (17,010 irreducible k-points) on 32 vCPUs (AMD EPYC).", "Together these used 24 vCPU-hours."]}}